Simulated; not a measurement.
{"formula": "MnSiO3", "space_group": "C2/c", "property": "vacancy", "of": {"defect": "Si vacancy", "charge": 0}, "method": {"name": "r²SCAN+U (U = 1.7 eV on Mn) supercell, relaxed in a fixed cell", "program": "dft"}, "notes": ["Only the neutral defect was calculated, though in a crystal with a gap a charged one may cost less.", "The remaining notes are on the crystal's structure and ground state.", "In our tests on oxides of divalent Mn or Ni, the gap in r²SCAN with a U was mostly too narrow, by up to 1.8 eV.", "r²SCAN+U can choose the wrong magnetic order, or give one to a crystal that really has none."], "caution": "The crystal's structure or ground state is in some doubt; see the notes after the results.", "values": {"formation_energy_with_its_atom_put_in_its_element_eV": null, "element_as": null, "change_of_net_moment_muB": null}, "structure": {"cell": {"a": 9.917, "b": 9.253, "c": 5.362, "beta": 109.28}, "sites": [["Mn", "4e", 0, 0.1018, 0.25], ["Mn", "4e", 0, 0.742, 0.25], ["Si", "8f", 0.2022, 0.4142, 0.2308], ["O", "8f", 0.1245, 0.0892, 0.661], ["O", "8f", 0.1258, 0.2611, 0.1393], ["O", "8f", 0.1477, 0.4832, 0.4637]], "relaxed_in": "r²SCAN+U (U = 1.7 eV on Mn)", "starting_structure": "a calculated one from the Materials Project"}, "ground_state": {"method": "r²SCAN+U", "program": "dft", "energy_above_hull_meV_per_atom": 5, "magnetic_order": "antiferromagnetic"}, "notes_on_the_results": {"notes": ["Its energy isn't settled. Of the 73 atoms over 5.2 Å away, it moves 1 by more than the 0.5 Å that is allowed. The largest such move is Mn's 0.56 Å, so the supercell may be too small for it, or the crystal unstable. In a supercell of 120 atoms that repeats every 10.7 Å, the calculation gave 8.59 eV for the vacancy, against Si (space group Fd-3m). The vacancy is set against the supercell relaxed without it, which lies 0.06 eV under the undistorted crystal. The cell's net moment changed by 2.00 μB. A lone vacancy's energy in this crystal may be very different, so nothing here counts as a value. A learned potential (PET-OMat) gave DFT its first guess. Three further starting structures for DFT had a new bond or two between the vacancy's anions. Those gave no clearly lower form.", "The remaining notes are on the crystal's structure and ground state.", "The crystal lies 5 meV per atom above another structure of this formula, a measured one (COD 1544673) in space group P-1."]}, "run_times": {"this_property": ["The learned potential PET-OMat, relaxations of a supercell with a vacancy (119 atoms, 1 defect position): 6.9 min on 16 vCPUs (AMD EPYC).", "r²SCAN+U relaxation in a fixed cell, 13 runs (4 k-points, spin-polarised): from 97 s (120 atoms, 7 steps) to 5.5 min (119 atoms, 17 steps) on 16 vCPUs (AMD EPYC), summing to 57 min.", "r²SCAN+U single point, 2 runs (20 atoms, spin-polarised): 14 s (24 k-points) and 32 s (72 k-points) on 4 vCPUs (AMD EPYC 9R45).", "r²SCAN+U single point, 2 runs (12 k-points, spin-polarised): 2.0 min (120 atoms) and 2.3 min (119 atoms) on 16 vCPUs (AMD EPYC).", "Together these used 18 vCPU-hours.", "Its runs, timed or not, include those on the perfect crystal, but not any shared ones behind its element's energy."]}}